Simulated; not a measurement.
{"formula": "AgMg2WO6", "space_group": "P1", "property": "spontaneous polarisation and its reversal", "method": {"name": "r²SCAN, with a search for a non-polar structure from which the Berry phase could be followed, at 0 K", "program": "The DFT code, with our own scripts for that search", "known_error": "The error of these figures isn't known, since our tests against measurement counted no such run."}, "notes": ["References were sought only in the crystal's primitive cell. An antipolar order that needs a larger cell wasn't tried, and could lie far lower, even below the crystal.", "The values leave out spin–orbit coupling.", "The remaining notes are on the crystal's structure and ground state.", "r²SCAN can choose the wrong magnetic order, or give one to a crystal that really has none."], "caution": "Some of these results are doubtful; see the notes after them.", "structure": {"cell": {"a": 5.146, "b": 5.293, "c": 5.548, "alpha": 62.98, "beta": 89.65, "gamma": 61.29}, "sites": [["Ag", "1a", 0, 0, 0], ["Mg", "1a", 0.28, 0.4323, 0.8562], ["Mg", "1a", 0.782, 0.4368, 0.3603], ["W", "1a", 0.4881, 0.0266, 0.4669], ["O", "1a", 0.0888, 0.2411, 0.1747], ["O", "1a", 0.2143, 0.2119, 0.6518], ["O", "1a", 0.4325, 0.4494, 0.1929], ["O", "1a", 0.5269, 0.6122, 0.6206], ["O", "1a", 0.664, 0.9146, 0.1799], ["O", "1a", 0.8561, 0.905, 0.6653]], "relaxed_in": "r²SCAN", "starting_structure": "a calculated one from the Materials Project"}, "values": {"spontaneous_polarisation_μC_per_cm2": null, "switching_barrier_upper_bound_meV_per_atom": null, "polar_well_depth_upper_bound_meV_per_atom": null, "ideal_switching_field_upper_bound_MV_per_cm": null}, "ground_state": {"method": "r²SCAN", "program": "dft", "energy_above_hull_meV_per_atom": 96, "magnetic_order": "ferromagnetic"}, "notes_on_the_results": {"notes": ["No polarisation or barrier is given. The reference is a non-polar structure halfway to the reversed crystal, but it came out with no gap, or one under 0.15 eV, which in a magnet may be a failing of the calculation. Each atom is taken straight to a nearby place of its kind in the reversed copy, so routes on which a group turns far, and most on which layers slide, aren't tried.", "Relaxed with its symmetry held, the reference has space group P-1, and came out 36.7 meV per atom above the crystal.", "With its own axes and origin, it has a = 5.187 Å, b = 5.419 Å, c = 5.489 Å, alpha = 116.78°, beta = 117.24° and gamma = 90.71°, with Ag at 1a (0, 0, 0), Mg at 2i (0.2758, 0.8765, 0.5741), W at 1e (0.5, 0.5, 0), O at 2i (0.1239, 0.2223, 0.8134), O at 2i (0.2826, 0.7406, 0.8591) and O at 2i (0.472, 0.2745, 0.6053).", "This reference did relax, but we give no depth for the polar well where a calculation on its route failed or is in doubt.", "The search went on to far references, which take a large shear, or a shift of over 1.2 Å for some atom or 0.56 Å as a root mean square, but any that DFT was given couldn't be relaxed, or changed too far as it relaxed.", "Of five far references that were found, DFT was given only the nearest two.", "The remaining notes are on the crystal's structure and ground state.", "Learned potentials relaxed some other structures of this formula and put them higher, and DFT didn't calculate them, so one may still be lower.", "Without a U, the gap in r²SCAN of a compound with moments on an open d shell can be several times too narrow."]}, "run_times": {"this_property": ["r²SCAN relaxation, 6 runs (10 atoms, spin-polarised): from 13 s (324 k-points, 3 steps) to 67 s (180 k-points, 25 steps) on 16 vCPUs, summing to 3.8 min.", "r²SCAN single point, 3 runs (10 atoms, spin-polarised): from 18 s (810 k-points) to 31 s (784 k-points) on 16 vCPUs, summing to 67 s.", "The learned potential PET-OMat, screening of polarisation-switching paths (10 atoms, 5 paths): 30 s on 4 vCPUs (AMD EPYC).", "Together these used 80 vCPU-minutes."]}}